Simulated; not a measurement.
{"formula": "AlSe2", "space_group": "C2/m", "property": "orbital make-up of the electronic states", "method": {"name": "r²SCAN+rVV10, with Löwdin's projections of the states", "program": "our DFT code", "known_error": "In our tests on 61 crystals, our DFT code and VASP agreed within 0.05 eV on a centre and 1 point on a share nine times in ten, but another choice of orbitals often changes a share by 10 to 60% of itself, and typically moves a centre by 0.1 eV, or by 0.3 for an early metal's d and 0.7 for a metal's p."}, "notes": ["Our DFT code projects the states on free atoms' orbitals, made orthogonal by Löwdin's method, and our own script averages over energy, so counts and shares are approximate.", "A shell's centre is the mean energy of the middle 80% of its filled states, over all its element's atoms, and its marks are the means around their 10% and 90% points. Its count includes its share of the bonds, so a formally empty shell has one too.", "Energies are from the valence-band top, and states are counted down to −17 eV. A shell may have gaps between its marks, so its centre is a mean and needn't be a level. Weight in a distant band can pull a mark far out, and the centre too.", "The shares of the highest filled and the lowest empty state are means over any states that are degenerate with them. Those within 0.3 eV can differ, since a flatter band nearby can outweigh that state.", "The rest of the states lies in shells that aren't named, such as most elements' outer s, or in no orbital, as between the atoms.", "These states are calculated without spin–orbit coupling, which would split Se 4p.", "The remaining notes are on the crystal's structure and ground state.", "The gap in r²SCAN+rVV10 is typically 20 to 30% too narrow, by our tests."], "values": {"filled_shells": {"Al 3p": {"electrons_per_atom": 1.7, "centre_eV": null, "lower_mark_eV": null, "upper_mark_eV": -1.9}, "Se 4p": {"electrons_per_atom": 4.4, "centre_eV": -3.01, "lower_mark_eV": -5.7, "upper_mark_eV": -0.9}}, "shares_within_0.3_eV_of_the_valence_band_top_percent": {"Se 4p": 95, "Al 3p": 3, "the rest": 3}, "shares_within_0.3_eV_of_the_conduction_band_bottom_percent": {"Se 4p": 58, "Al 3p": 15, "the rest": 27}, "shares_of_the_highest_filled_state_percent": {"Se 4p": 97, "Al 3p": 1, "the rest": 3}, "shares_of_the_lowest_empty_state_percent": {"Se 4p": 61, "Al 3p": 12, "the rest": 27}}, "structure": {"cell": {"a": 14.342, "b": 3.58, "c": 5.741, "beta": 100.56}, "sites": [["Al", "4i", 0.1574, 0, 0.5071], ["Se", "4i", 0.3094, 0, 0.7738], ["Se", "4i", 0.4395, 0, 0.321]], "relaxed_in": "r²SCAN+rVV10", "starting_structure": "a calculated one from the Alexandria database"}, "ground_state": {"method": "r²SCAN+rVV10", "program": "our DFT code", "energy_above_hull_meV_per_atom": 105, "magnetic_order": "none"}, "notes_on_the_results": {"notes": ["Part of Al 3p lies far down, among the s bands, which pull its lower mark down to −14.0 eV, and can pull its centre too, which comes out at −6.47 eV, so neither is given as a value."]}, "run_times": {"this_property": ["Our DFT code, r²SCAN+rVV10 single point with density of states (6 atoms, 245 k-points, 2,560-point k-mesh for the density of states): 25 s on 16 vCPUs (AMD EPYC)."]}}